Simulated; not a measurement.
{"material": "amorphous NbTaO₅ on 4H-SiC", "family": "amorphous insulators on GaN and silicon carbide", "design": {"channel": "4H-SiC", "host": "Nb", "guest": "Ta", "share": 0.5, "nitrogen": 0}, "what": "one periodic stack of amorphous NbTaO₅ and 4H-SiC(0001), with two interfaces", "formula": "Nb13Ta13C120H24O77Si120", "method": "Quenched from the melt with the learned potential PET-MAD, and partly relaxed in r²SCAN with the channel's inner planes held. The barriers use this stack's line-up, HSE06 edges for the channel, and dielectric-dependent PBE0 edges for the vibrating glass. The channel is two mirrored halves, whose backs are capped with hydrogen and face each other across a gap.", "check_against_measurements": {"summary": "Barriers for holes were compared with 18 photoemission values from three groups, mostly of simple oxides on GaN. A change of insulator within one group's values was 0.63 eV off, against 1.03 eV for predicting no change, but among the metal oxides alone it was hardly better than predicting no change. Barriers for electrons failed the same check (1.6 eV off, no better than no change), and oxynitrides, the interface's own dipole and the other properties are unchecked.", "properties": {"barrier for holes": {"bar": "missed, with an error in a change of 0.63 eV, where 0.5 was allowed and predicting no change gives 1.03", "least_change_taken_as_resolved": "0.65 eV"}}, "failed": {"barrier for electrons": "an error in a change of 1.63 eV, against a bar of 0.50 and 1.60 for predicting no change"}}, "known_limit": "Against 12 measured cases on GaN and SiC, ten of this method's conduction edges were within about 0.8 eV, as often high as low. MgO's was about 3 eV too low, and that of an oxide of Al and Ti 1.5 eV too high. So a change in the barrier for electrons between insulators was no better than predicting none.", "caveats": ["By our own rule, a cell is partly crystallised if its cations' strongest Bragg peak is over half a perfect crystal's. Glassy ones have 0.15 to 0.4 of it, and some lie between.", "The hybrid's gaps of these glasses can miss those of real films by about 2 eV either way. Silica's is 9.9 eV against a measured 8.9 (Afanas'ev and Stesmans, 2000), and MgO's barriers on GaN are 2.3 eV for holes and 0.1 for electrons, against a measured 1.2 and 2.8 (Supardan and colleagues, 2019)."], "quench_ps": 13.8, "partly_crystallised": false, "strongest_bragg_peak_of_the_cations": 0.407, "barriers_ev": {"electrons": -0.041, "holes": 1.993}, "r2scan_gap_at_one_k_point_ev": 1.688, "largest_force_left_ev_angstrom": 0.2, "structure_from_learned_potential": {"lattice_angstrom": [[9.228, 5.328, 0.0], [-9.228, 5.328, 0.0], [0.0, 0.0, 46.769]], "sites_fractional": [["Si", 0.9979, 0.5001, 0.5862], ["Si", 0.1635, 0.8306, 0.5865], ["Si", 0.0001, 0.0008, 0.5838], ["Si", 0.1651, 0.3305, 0.5851], ["Si", 0.3335, 0.669, 0.585], ["Si", 0.3333, 0.1693, 0.5871], ["Si", 0.4958, 0.4985, 0.5869], ["Si", 0.6673, 0.8374, 0.586], ["Si", 0.5021, 0.0007, 0.5858], ["Si", 0.667, 0.3341, 0.5854], ["Si", 0.8337, 0.667, 0.5854], ["Si", 0.8324, 0.1691, 0.586], ["C", 0.1651, 0.6659, 0.5727], ["C", 0.3324, 0.0, 0.5745], ["C", 0.1676, 0.1658, 0.5716], ["C", 0.332, 0.5008, 0.5726], ["C", 0.5002, 0.8341, 0.572], ["C", 0.4997, 0.3344, 0.573], ["C", 0.665, 0.6671, 0.5742], ["C", 0.8335, 0.0029, 0.5723], ["C", 0.6663, 0.1674, 0.572], ["C", 0.833, 0.5008, 0.572], ["C", 0.9996, 0.8333, 0.572], ["C", 0.999, 0.3343, 0.573], ["Si", 0.1661, 0.6664, 0.5322], ["Si", 0.333, 0.0002, 0.5329], ["Si", 0.1672, 0.1665, 0.5318], ["Si", 0.3332, 0.5002, 0.5322], ["Si", 0.5001, 0.8335, 0.5319], ["Si", 0.4998, 0.3336, 0.5324], ["Si", 0.666, 0.6665, 0.5327], ["Si", 0.8331, 0.0008, 0.5319], ["Si", 0.6666, 0.1667, 0.532], ["Si", 0.8333, 0.5001, 0.532], ["Si", 0.0002, 0.8332, 0.5319], ["Si", 0.9996, 0.3335, 0.5323], ["C", 0.1667, 0.5, 0.5188], ["C", 0.3333, 0.8333, 0.5188], ["C", 0.1667, 1.0, 0.5188], ["C", 0.3333, 0.3333, 0.5188], ["C", 0.5, 0.6667, 0.5188], ["C", 0.5, 0.1667, 0.5188], ["C", 0.6667, 0.5, 0.5188], ["C", 0.8333, 0.8333, 0.5188], ["C", 0.6667, 1.0, 0.5188], ["C", 0.8333, 0.3333, 0.5188], ["C", 0.0, 0.6667, 0.5188], ["C", 0.0, 0.1667, 0.5188], ["Si", 0.1667, 0.5, 0.4783], ["Si", 0.3333, 0.8333, 0.4783], ["Si", 0.1667, 1.0, 0.4783], ["Si", 0.3333, 0.3333, 0.4783], ["Si", 0.5, 0.6667, 0.4783], ["Si", 0.5, 0.1667, 0.4783], ["Si", 0.6667, 0.5, 0.4783], ["Si", 0.8333, 0.8333, 0.4783], ["Si", 0.6667, 1.0, 0.4783], ["Si", 0.8333, 0.3333, 0.4783], ["Si", 0.0, 0.6667, 0.4783], ["Si", 0.0, 0.1667, 0.4783], ["C", 0.1667, 0.6667, 0.4648], ["C", 0.3333, 0.0, 0.4648], ["C", 0.1667, 0.1667, 0.4648], ["C", 0.3333, 0.5, 0.4648], ["C", 0.5, 0.8333, 0.4648], ["C", 0.5, 0.3333, 0.4648], ["C", 0.6667, 0.6667, 0.4648], ["C", 0.8333, 0.0, 0.4648], ["C", 0.6667, 0.1667, 0.4648], ["C", 0.8333, 0.5, 0.4648], ["C", 0.0, 0.8333, 0.4648], ["C", 0.0, 0.3333, 0.4648], ["Si", 0.1667, 0.6667, 0.4244], ["Si", 0.3333, 0.0, 0.4244], ["Si", 0.1667, 0.1667, 0.4244], ["Si", 0.3333, 0.5, 0.4244], ["Si", 0.5, 0.8333, 0.4244], ["Si", 0.5, 0.3333, 0.4244], ["Si", 0.6667, 0.6667, 0.4244], ["Si", 0.8333, 0.0, 0.4244], ["Si", 0.6667, 0.1667, 0.4244], ["Si", 0.8333, 0.5, 0.4244], ["Si", 0.0, 0.8333, 0.4244], ["Si", 0.0, 0.3333, 0.4244], ["C", 1.0, 0.5, 0.4111], ["C", 0.1667, 0.8333, 0.4111], ["C", 0.0, 0.0, 0.4111], ["C", 0.1667, 0.3333, 0.4111], ["C", 0.3333, 0.6667, 0.4111], ["C", 0.3333, 0.1667, 0.4111], ["C", 0.5, 0.5, 0.4111], ["C", 0.6667, 0.8333, 0.4111], ["C", 0.5, 1.0, 0.4111], ["C", 0.6667, 0.3333, 0.4111], ["C", 0.8333, 0.6667, 0.4111], ["C", 0.8333, 0.1667, 0.4111], ["Si", 1.0, 0.5, 0.3706], ["Si", 0.1667, 0.8333, 0.3706], ["Si", 0.0, 0.0, 0.3706], ["Si", 0.1667, 0.3333, 0.3706], ["Si", 0.3333, 0.6667, 0.3706], ["Si", 0.3333, 0.1667, 0.3706], ["Si", 0.5, 0.5, 0.3706], ["Si", 0.6667, 0.8333, 0.3706], ["Si", 0.5, 1.0, 0.3706], ["Si", 0.6667, 0.3333, 0.3706], ["Si", 0.8333, 0.6667, 0.3706], ["Si", 0.8333, 0.1667, 0.3706], ["C", 0.1667, 0.6667, 0.3571], ["C", 0.3333, 0.0, 0.3571], ["C", 0.1667, 0.1667, 0.3571], ["C", 0.3333, 0.5, 0.3571], ["C", 0.5, 0.8333, 0.3571], ["C", 0.5, 0.3333, 0.3571], ["C", 0.6667, 0.6667, 0.3571], ["C", 0.8333, 0.0, 0.3571], ["C", 0.6667, 0.1667, 0.3571], ["C", 0.8333, 0.5, 0.3571], ["C", 0.0, 0.8333, 0.3571], ["C", 0.0, 0.3333, 0.3571], ["H", 0.1667, 0.6667, 0.3342], ["H", 0.3333, 0.0, 0.3342], ["H", 0.1667, 0.1667, 0.3342], ["H", 0.3333, 0.5, 0.3342], ["H", 0.5, 0.8333, 0.3342], ["H", 0.5, 0.3333, 0.3342], ["H", 0.6667, 0.6667, 0.3342], ["H", 0.8333, 0.0, 0.3342], ["H", 0.6667, 0.1667, 0.3342], ["H", 0.8333, 0.5, 0.3342], ["H", 0.0, 0.8333, 0.3342], ["H", 0.0, 0.3333, 0.3342], ["Si", 0.0024, 0.507, 1.0], ["Si", 0.1674, 0.8373, 0.0007], ["Si", 0.9978, 0.0049, 0.9994], ["Si", 0.1688, 0.3348, 0.9982], ["Si", 0.3306, 0.67, 0.9997], ["Si", 0.3294, 0.1678, 0.9988], ["Si", 0.5011, 0.5072, 0.0001], ["Si", 0.6673, 0.838, 0.0001], ["Si", 0.504, 0.0082, 0.9989], ["Si", 0.6675, 0.3371, 0.0002], ["Si", 0.8313, 0.6705, 0.9999], ["Si", 0.832, 0.1699, 0.9999], ["C", 0.1666, 0.671, 0.0146], ["C", 0.335, 0.0045, 0.0128], ["C", 0.1654, 0.1685, 0.0134], ["C", 0.3322, 0.5027, 0.0128], ["C", 0.4999, 0.8377, 0.0125], ["C", 0.4984, 0.336, 0.0122], ["C", 0.667, 0.6716, 0.0143], ["C", 0.8326, 0.0041, 0.0137], ["C", 0.6684, 0.1717, 0.0141], ["C", 0.8335, 0.5044, 0.0131], ["C", 0.9993, 0.8374, 0.0127], ["C", 0.0014, 0.3369, 0.012], ["Si", 0.1667, 0.6673, 0.0541], ["Si", 0.3339, 0.0009, 0.0534], ["Si", 0.1665, 0.167, 0.0535], ["Si", 0.3328, 0.5002, 0.0533], ["Si", 0.5, 0.8342, 0.0533], ["Si", 0.4994, 0.3335, 0.0532], ["Si", 0.6667, 0.6676, 0.054], ["Si", 0.8332, 0.0007, 0.0538], ["Si", 0.6671, 0.1673, 0.0539], ["Si", 0.8335, 0.5009, 0.0536], ["Si", 0.9998, 0.8341, 0.0535], ["Si", 0.0005, 0.3339, 0.0531], ["C", 0.1667, 0.5, 0.0672], ["C", 0.3333, 0.8333, 0.0672], ["C", 0.1667, 1.0, 0.0672], ["C", 0.3333, 0.3333, 0.0672], ["C", 0.5, 0.6667, 0.0672], ["C", 0.5, 0.1667, 0.0672], ["C", 0.6667, 0.5, 0.0672], ["C", 0.8333, 0.8333, 0.0672], ["C", 0.6667, 1.0, 0.0672], ["C", 0.8333, 0.3333, 0.0672], ["C", 0.0, 0.6667, 0.0672], ["C", 0.0, 0.1667, 0.0672], ["Si", 0.1667, 0.5, 0.1077], ["Si", 0.3333, 0.8333, 0.1077], ["Si", 0.1667, 1.0, 0.1077], ["Si", 0.3333, 0.3333, 0.1077], ["Si", 0.5, 0.6667, 0.1077], ["Si", 0.5, 0.1667, 0.1077], ["Si", 0.6667, 0.5, 0.1077], ["Si", 0.8333, 0.8333, 0.1077], ["Si", 0.6667, 1.0, 0.1077], ["Si", 0.8333, 0.3333, 0.1077], ["Si", 0.0, 0.6667, 0.1077], ["Si", 0.0, 0.1667, 0.1077], ["C", 0.1667, 0.6667, 0.1212], ["C", 0.3333, 0.0, 0.1212], ["C", 0.1667, 0.1667, 0.1212], ["C", 0.3333, 0.5, 0.1212], ["C", 0.5, 0.8333, 0.1212], ["C", 0.5, 0.3333, 0.1212], ["C", 0.6667, 0.6667, 0.1212], ["C", 0.8333, 0.0, 0.1212], ["C", 0.6667, 0.1667, 0.1212], ["C", 0.8333, 0.5, 0.1212], ["C", 0.0, 0.8333, 0.1212], ["C", 0.0, 0.3333, 0.1212], ["Si", 0.1667, 0.6667, 0.1615], ["Si", 0.3333, 0.0, 0.1615], ["Si", 0.1667, 0.1667, 0.1615], ["Si", 0.3333, 0.5, 0.1615], ["Si", 0.5, 0.8333, 0.1615], ["Si", 0.5, 0.3333, 0.1615], ["Si", 0.6667, 0.6667, 0.1615], ["Si", 0.8333, 0.0, 0.1615], ["Si", 0.6667, 0.1667, 0.1615], ["Si", 0.8333, 0.5, 0.1615], ["Si", 0.0, 0.8333, 0.1615], ["Si", 0.0, 0.3333, 0.1615], ["C", 1.0, 0.5, 0.1749], ["C", 0.1667, 0.8333, 0.1749], ["C", 0.0, 0.0, 0.1749], ["C", 0.1667, 0.3333, 0.1749], ["C", 0.3333, 0.6667, 0.1749], ["C", 0.3333, 0.1667, 0.1749], ["C", 0.5, 0.5, 0.1749], ["C", 0.6667, 0.8333, 0.1749], ["C", 0.5, 1.0, 0.1749], ["C", 0.6667, 0.3333, 0.1749], ["C", 0.8333, 0.6667, 0.1749], ["C", 0.8333, 0.1667, 0.1749], ["Si", 1.0, 0.5, 0.2153], ["Si", 0.1667, 0.8333, 0.2153], ["Si", 0.0, 0.0, 0.2153], ["Si", 0.1667, 0.3333, 0.2153], ["Si", 0.3333, 0.6667, 0.2153], ["Si", 0.3333, 0.1667, 0.2153], ["Si", 0.5, 0.5, 0.2153], ["Si", 0.6667, 0.8333, 0.2153], ["Si", 0.5, 1.0, 0.2153], ["Si", 0.6667, 0.3333, 0.2153], ["Si", 0.8333, 0.6667, 0.2153], ["Si", 0.8333, 0.1667, 0.2153], ["C", 0.1667, 0.6667, 0.2288], ["C", 0.3333, 0.0, 0.2288], ["C", 0.1667, 0.1667, 0.2288], ["C", 0.3333, 0.5, 0.2288], ["C", 0.5, 0.8333, 0.2288], ["C", 0.5, 0.3333, 0.2288], ["C", 0.6667, 0.6667, 0.2288], ["C", 0.8333, 0.0, 0.2288], ["C", 0.6667, 0.1667, 0.2288], ["C", 0.8333, 0.5, 0.2288], ["C", 0.0, 0.8333, 0.2288], ["C", 0.0, 0.3333, 0.2288], ["H", 0.1667, 0.6667, 0.2517], ["H", 0.3333, 0.0, 0.2517], ["H", 0.1667, 0.1667, 0.2517], ["H", 0.3333, 0.5, 0.2517], ["H", 0.5, 0.8333, 0.2517], ["H", 0.5, 0.3333, 0.2517], ["H", 0.6667, 0.6667, 0.2517], ["H", 0.8333, 0.0, 0.2517], ["H", 0.6667, 0.1667, 0.2517], ["H", 0.8333, 0.5, 0.2517], ["H", 0.0, 0.8333, 0.2517], ["H", 0.0, 0.3333, 0.2517], ["O", 0.3329, 0.4767, 0.8702], ["O", 0.5183, 0.5325, 0.9656], ["O", 0.2492, 0.4742, 0.6593], ["Ta", 0.6512, 0.9886, 0.6478], ["O", 0.001, 0.6945, 0.8045], ["O", 0.6202, 0.6568, 0.8617], ["O", 0.478, 0.8093, 0.8705], ["O", 0.1468, 0.6595, 0.6716], ["O", 0.181, 0.0582, 0.904], ["O", 0.8227, 0.0041, 0.6688], ["O", 0.7976, 0.8026, 0.8221], ["O", 0.5209, 0.9998, 0.6204], ["O", 0.0325, 0.8722, 0.8526], ["O", 0.335, 0.1889, 0.6221], ["O", 0.719, 0.2698, 0.815], ["O", 0.1613, 0.3326, 0.7144], ["O", 0.3592, 0.34, 0.9134], ["O", 0.8141, 0.6723, 0.9649], ["Nb", 0.4871, 0.9889, 0.8853], ["O", 0.154, 0.5176, 0.9157], ["O", 0.8426, 0.507, 0.6662], ["O", 0.7549, 0.9969, 0.8608], ["O", 0.1575, 0.56, 0.8642], ["O", 0.4841, 0.6321, 0.9135], ["Ta", 0.8446, 0.0188, 0.9356], ["O", 0.8161, 0.5611, 0.7618], ["O", 0.683, 0.3355, 0.6201], ["O", 0.1528, 0.1591, 0.668], ["O", 0.0127, 0.1589, 0.9186], ["O", 0.313, 0.9521, 0.8724], ["O", 0.2175, 0.661, 0.7783], ["O", 0.535, 0.4617, 0.7369], ["Nb", 0.5498, 0.273, 0.8286], ["O", 0.9614, 0.3448, 0.6758], ["O", 0.1427, 0.8064, 0.6213], ["O", 0.319, 0.4942, 0.7558], ["O", 0.4699, 0.7546, 0.817], ["Nb", 0.3499, 0.6064, 0.7913], ["O", 0.028, 0.5115, 0.7316], ["O", 0.5121, 0.1381, 0.9127], ["O", 0.2467, 0.457, 0.8157], ["O", 0.1801, 0.3221, 0.9636], ["Ta", 0.5154, 0.4928, 0.8855], ["O", 0.665, 0.5354, 0.9131], ["Ta", 0.6686, 0.6674, 0.9403], ["O", 0.8238, 0.1753, 0.6215], ["O", 0.7067, 0.9979, 0.8094], ["O", 0.313, 0.6721, 0.9654], ["O", 0.3366, 0.6838, 0.6202], ["O", 0.5885, 0.1214, 0.8557], ["Nb", 0.2103, 0.205, 0.9343], ["O", 0.0242, 0.6599, 0.9132], ["O", 0.6921, 0.0424, 0.9171], ["O", 0.6754, 0.1619, 0.6666], ["Nb", 0.1638, 0.6853, 0.9421], ["O", 0.4084, 0.388, 0.6826], ["O", 0.5268, 0.037, 0.9648], ["O", 0.0906, 0.8041, 0.7446], ["O", 0.8196, 0.1595, 0.9643], ["Ta", 0.8808, 0.6839, 0.8332], ["O", 0.8878, 0.5597, 0.8628], ["Ta", 0.1919, 0.0421, 0.8644], ["O", 0.9953, 0.9952, 0.619], ["O", 0.3107, 0.1613, 0.9638], ["Nb", 0.3197, 0.3331, 0.6461], ["O", 0.3337, 0.609, 0.7036], ["O", 0.3518, 0.1363, 0.835], ["Nb", 0.1231, 0.3567, 0.8488], ["Nb", 0.0313, 0.6492, 0.7637], ["O", 0.6808, 0.8423, 0.9648], ["Ta", 0.9878, 0.6795, 0.6477], ["O", 0.471, 0.481, 0.6219], ["Nb", 0.1029, 0.4603, 0.7017], ["Ta", 0.3289, 0.6377, 0.8927], ["Ta", 0.8136, 0.3331, 0.6485], ["Nb", 0.3737, 0.4603, 0.7203], ["O", 0.8511, 0.6708, 0.6204], ["O", 0.1667, 0.8319, 0.9656], ["O", 0.6737, 0.3317, 0.9654], ["O", 0.7064, 0.5175, 0.8167], ["O", 0.0167, 0.529, 0.9655], ["O", 0.3318, 0.797, 0.9143], ["O", 0.6739, 0.8611, 0.6206], ["O", 0.9876, 0.8283, 0.6702], ["O", 0.5516, 0.6175, 0.7839], ["Nb", 0.6499, 0.8289, 0.8385], ["Ta", 0.6656, 0.1922, 0.9382], ["O", 0.551, 0.3681, 0.8627], ["O", 0.8182, 0.3504, 0.9142], ["Ta", 0.9688, 0.4891, 0.8908], ["O", 0.9832, 0.2495, 0.8189], ["O", 0.9841, 0.4988, 0.6217], ["Ta", 0.6261, 0.4988, 0.776], ["O", 0.5034, 0.8377, 0.6692], ["O", 0.7942, 0.8416, 0.9179], ["O", 0.9414, 0.3113, 0.8675], ["Nb", 0.9873, 0.999, 0.6583], ["O", 0.1478, 0.1977, 0.8573], ["Ta", 0.3209, 0.6696, 0.6601], ["O", 0.1662, 0.3129, 0.6192], ["O", 0.5016, 0.3087, 0.7906], ["O", 0.9872, 0.0152, 0.9646], ["Nb", 0.7893, 0.1544, 0.8328]]}, "structure_after_r2scan": {"lattice_angstrom": [[9.228, 5.328, 0.0], [-9.228, 5.328, 0.0], [0.0, 0.0, 46.769]], "sites_fractional": [["Si", 0.9981, 0.4995, 0.5861], ["Si", 0.1633, 0.8296, 0.5866], ["Si", 0.0003, 0.0001, 0.584], ["Si", 0.1657, 0.3299, 0.5851], ["Si", 0.3333, 0.6683, 0.5853], ["Si", 0.3336, 0.1692, 0.5874], ["Si", 0.4966, 0.4983, 0.5867], ["Si", 0.6672, 0.8365, 0.5859], ["Si", 0.5022, 1.0, 0.586], ["Si", 0.6675, 0.3333, 0.5857], ["Si", 0.8333, 0.6662, 0.5854], ["Si", 0.8327, 0.1682, 0.5859], ["C", 0.1652, 0.6654, 0.5727], ["C", 0.3325, 0.9996, 0.5748], ["C", 0.1676, 0.1651, 0.5717], ["C", 0.3322, 0.5003, 0.5727], ["C", 0.5, 0.8334, 0.5721], ["C", 0.5005, 0.3338, 0.5732], ["C", 0.6652, 0.6666, 0.5741], ["C", 0.8339, 0.0021, 0.5724], ["C", 0.6664, 0.1667, 0.5721], ["C", 0.833, 0.5001, 0.5721], ["C", 0.9996, 0.8328, 0.5721], ["C", 0.9996, 0.3337, 0.5731], ["Si", 0.1661, 0.6662, 0.5322], ["Si", 0.333, 0.0, 0.533], ["Si", 0.1672, 0.1662, 0.5319], ["Si", 0.3332, 0.5001, 0.5322], ["Si", 0.5001, 0.8334, 0.532], ["Si", 0.4999, 0.3333, 0.5325], ["Si", 0.666, 0.6663, 0.5326], ["Si", 0.8332, 0.0007, 0.532], ["Si", 0.6666, 0.1666, 0.5321], ["Si", 0.8333, 0.4999, 0.532], ["Si", 0.0002, 0.8331, 0.532], ["Si", 0.9997, 0.3334, 0.5323], ["C", 0.1667, 0.5, 0.5188], ["C", 0.3333, 0.8333, 0.5188], ["C", 0.1667, 1.0, 0.5188], ["C", 0.3333, 0.3333, 0.5188], ["C", 0.5, 0.6667, 0.5188], ["C", 0.5, 0.1667, 0.5188], ["C", 0.6667, 0.5, 0.5188], ["C", 0.8333, 0.8333, 0.5188], ["C", 0.6667, 1.0, 0.5188], ["C", 0.8333, 0.3333, 0.5188], ["C", 0.0, 0.6667, 0.5188], ["C", 0.0, 0.1667, 0.5188], ["Si", 0.1667, 0.5, 0.4783], ["Si", 0.3333, 0.8333, 0.4783], ["Si", 0.1667, 1.0, 0.4783], ["Si", 0.3333, 0.3333, 0.4783], ["Si", 0.5, 0.6667, 0.4783], ["Si", 0.5, 0.1667, 0.4783], ["Si", 0.6667, 0.5, 0.4783], ["Si", 0.8333, 0.8333, 0.4783], ["Si", 0.6667, 1.0, 0.4783], ["Si", 0.8333, 0.3333, 0.4783], ["Si", 0.0, 0.6667, 0.4783], ["Si", 0.0, 0.1667, 0.4783], ["C", 0.1667, 0.6667, 0.4648], ["C", 0.3333, 0.0, 0.4648], ["C", 0.1667, 0.1667, 0.4648], ["C", 0.3333, 0.5, 0.4648], ["C", 0.5, 0.8333, 0.4648], ["C", 0.5, 0.3333, 0.4648], ["C", 0.6667, 0.6667, 0.4648], ["C", 0.8333, 0.0, 0.4648], ["C", 0.6667, 0.1667, 0.4648], ["C", 0.8333, 0.5, 0.4648], ["C", 0.0, 0.8333, 0.4648], ["C", 0.0, 0.3333, 0.4648], ["Si", 0.1667, 0.6667, 0.4244], ["Si", 0.3333, 0.0, 0.4244], ["Si", 0.1667, 0.1667, 0.4244], ["Si", 0.3333, 0.5, 0.4244], ["Si", 0.5, 0.8333, 0.4244], ["Si", 0.5, 0.3333, 0.4244], ["Si", 0.6667, 0.6667, 0.4244], ["Si", 0.8333, 0.0, 0.4244], ["Si", 0.6667, 0.1667, 0.4244], ["Si", 0.8333, 0.5, 0.4244], ["Si", 0.0, 0.8333, 0.4244], ["Si", 0.0, 0.3333, 0.4244], ["C", 1.0, 0.5, 0.4111], ["C", 0.1667, 0.8333, 0.4111], ["C", 0.0, 0.0, 0.4111], ["C", 0.1667, 0.3333, 0.4111], ["C", 0.3333, 0.6667, 0.4111], ["C", 0.3333, 0.1667, 0.4111], ["C", 0.5, 0.5, 0.4111], ["C", 0.6667, 0.8333, 0.4111], ["C", 0.5, 1.0, 0.4111], ["C", 0.6667, 0.3333, 0.4111], ["C", 0.8333, 0.6667, 0.4111], ["C", 0.8333, 0.1667, 0.4111], ["Si", 1.0, 0.5, 0.3706], ["Si", 0.1667, 0.8333, 0.3706], ["Si", 0.0, 0.0, 0.3706], ["Si", 0.1667, 0.3333, 0.3706], ["Si", 0.3333, 0.6667, 0.3706], ["Si", 0.3333, 0.1667, 0.3706], ["Si", 0.5, 0.5, 0.3706], ["Si", 0.6667, 0.8333, 0.3706], ["Si", 0.5, 1.0, 0.3706], ["Si", 0.6667, 0.3333, 0.3706], ["Si", 0.8333, 0.6667, 0.3706], ["Si", 0.8333, 0.1667, 0.3706], ["C", 0.1667, 0.6667, 0.3571], ["C", 0.3333, 0.0, 0.3571], ["C", 0.1667, 0.1667, 0.3571], ["C", 0.3333, 0.5, 0.3571], ["C", 0.5, 0.8333, 0.3571], ["C", 0.5, 0.3333, 0.3571], ["C", 0.6667, 0.6667, 0.3571], ["C", 0.8333, 0.0, 0.3571], ["C", 0.6667, 0.1667, 0.3571], ["C", 0.8333, 0.5, 0.3571], ["C", 0.0, 0.8333, 0.3571], ["C", 0.0, 0.3333, 0.3571], ["H", 0.1667, 0.6667, 0.3342], ["H", 0.3333, 0.0, 0.3342], ["H", 0.1667, 0.1667, 0.3342], ["H", 0.3333, 0.5, 0.3342], ["H", 0.5, 0.8333, 0.3342], ["H", 0.5, 0.3333, 0.3342], ["H", 0.6667, 0.6667, 0.3342], ["H", 0.8333, 0.0, 0.3342], ["H", 0.6667, 0.1667, 0.3342], ["H", 0.8333, 0.5, 0.3342], ["H", 0.0, 0.8333, 0.3342], ["H", 0.0, 0.3333, 0.3342], ["Si", 0.0018, 0.5016, 0.0003], ["Si", 0.1674, 0.8323, 0.0005], ["Si", 0.998, 0.0003, 0.9998], ["Si", 0.1688, 0.3301, 0.9986], ["Si", 0.3306, 0.6647, 0.0001], ["Si", 0.3288, 0.1628, 0.9994], ["Si", 0.5007, 0.5026, 0.0006], ["Si", 0.6672, 0.8327, 0.0004], ["Si", 0.5031, 0.0026, 0.9996], ["Si", 0.6669, 0.3317, 0.0002], ["Si", 0.8312, 0.6654, 0.0004], ["Si", 0.8313, 0.1644, 0.0001], ["C", 0.1664, 0.6667, 0.0146], ["C", 0.3342, 0.9997, 0.0128], ["C", 0.1652, 0.1645, 0.0136], ["C", 0.332, 0.4985, 0.013], ["C", 0.4998, 0.833, 0.0125], ["C", 0.4984, 0.3319, 0.0122], ["C", 0.667, 0.6673, 0.0144], ["C", 0.8324, 0.9996, 0.0137], ["C", 0.668, 0.1672, 0.0142], ["C", 0.8331, 0.4995, 0.013], ["C", 0.9997, 0.8333, 0.0125], ["C", 0.0009, 0.3322, 0.0118], ["Si", 0.1666, 0.6667, 0.0542], ["Si", 0.3335, 0.9999, 0.0535], ["Si", 0.1663, 0.1663, 0.0537], ["Si", 0.3327, 0.4994, 0.0535], ["Si", 0.4999, 0.8332, 0.0534], ["Si", 0.4994, 0.3327, 0.0533], ["Si", 0.6667, 0.6669, 0.0542], ["Si", 0.8331, 0.9999, 0.0539], ["Si", 0.667, 0.1667, 0.054], ["Si", 0.8332, 0.4998, 0.0537], ["Si", 0.9999, 0.8334, 0.0535], ["Si", 0.0003, 0.3329, 0.0532], ["C", 0.1667, 0.5, 0.0672], ["C", 0.3333, 0.8333, 0.0672], ["C", 0.1667, 1.0, 0.0672], ["C", 0.3333, 0.3333, 0.0672], ["C", 0.5, 0.6667, 0.0672], ["C", 0.5, 0.1667, 0.0672], ["C", 0.6667, 0.5, 0.0672], ["C", 0.8333, 0.8333, 0.0672], ["C", 0.6667, 1.0, 0.0672], ["C", 0.8333, 0.3333, 0.0672], ["C", 0.0, 0.6667, 0.0672], ["C", 0.0, 0.1667, 0.0672], ["Si", 0.1667, 0.5, 0.1077], ["Si", 0.3333, 0.8333, 0.1077], ["Si", 0.1667, 1.0, 0.1077], ["Si", 0.3333, 0.3333, 0.1077], ["Si", 0.5, 0.6667, 0.1077], ["Si", 0.5, 0.1667, 0.1077], ["Si", 0.6667, 0.5, 0.1077], ["Si", 0.8333, 0.8333, 0.1077], ["Si", 0.6667, 1.0, 0.1077], ["Si", 0.8333, 0.3333, 0.1077], ["Si", 0.0, 0.6667, 0.1077], ["Si", 0.0, 0.1667, 0.1077], ["C", 0.1667, 0.6667, 0.1212], ["C", 0.3333, 0.0, 0.1212], ["C", 0.1667, 0.1667, 0.1212], ["C", 0.3333, 0.5, 0.1212], ["C", 0.5, 0.8333, 0.1212], ["C", 0.5, 0.3333, 0.1212], ["C", 0.6667, 0.6667, 0.1212], ["C", 0.8333, 0.0, 0.1212], ["C", 0.6667, 0.1667, 0.1212], ["C", 0.8333, 0.5, 0.1212], ["C", 0.0, 0.8333, 0.1212], ["C", 0.0, 0.3333, 0.1212], ["Si", 0.1667, 0.6667, 0.1615], ["Si", 0.3333, 0.0, 0.1615], ["Si", 0.1667, 0.1667, 0.1615], ["Si", 0.3333, 0.5, 0.1615], ["Si", 0.5, 0.8333, 0.1615], ["Si", 0.5, 0.3333, 0.1615], ["Si", 0.6667, 0.6667, 0.1615], ["Si", 0.8333, 0.0, 0.1615], ["Si", 0.6667, 0.1667, 0.1615], ["Si", 0.8333, 0.5, 0.1615], ["Si", 0.0, 0.8333, 0.1615], ["Si", 0.0, 0.3333, 0.1615], ["C", 1.0, 0.5, 0.1749], ["C", 0.1667, 0.8333, 0.1749], ["C", 0.0, 0.0, 0.1749], ["C", 0.1667, 0.3333, 0.1749], ["C", 0.3333, 0.6667, 0.1749], ["C", 0.3333, 0.1667, 0.1749], ["C", 0.5, 0.5, 0.1749], ["C", 0.6667, 0.8333, 0.1749], ["C", 0.5, 1.0, 0.1749], ["C", 0.6667, 0.3333, 0.1749], ["C", 0.8333, 0.6667, 0.1749], ["C", 0.8333, 0.1667, 0.1749], ["Si", 1.0, 0.5, 0.2153], ["Si", 0.1667, 0.8333, 0.2153], ["Si", 0.0, 0.0, 0.2153], ["Si", 0.1667, 0.3333, 0.2153], ["Si", 0.3333, 0.6667, 0.2153], ["Si", 0.3333, 0.1667, 0.2153], ["Si", 0.5, 0.5, 0.2153], ["Si", 0.6667, 0.8333, 0.2153], ["Si", 0.5, 1.0, 0.2153], ["Si", 0.6667, 0.3333, 0.2153], ["Si", 0.8333, 0.6667, 0.2153], ["Si", 0.8333, 0.1667, 0.2153], ["C", 0.1667, 0.6667, 0.2288], ["C", 0.3333, 0.0, 0.2288], ["C", 0.1667, 0.1667, 0.2288], ["C", 0.3333, 0.5, 0.2288], ["C", 0.5, 0.8333, 0.2288], ["C", 0.5, 0.3333, 0.2288], ["C", 0.6667, 0.6667, 0.2288], ["C", 0.8333, 0.0, 0.2288], ["C", 0.6667, 0.1667, 0.2288], ["C", 0.8333, 0.5, 0.2288], ["C", 0.0, 0.8333, 0.2288], ["C", 0.0, 0.3333, 0.2288], ["H", 0.1667, 0.6667, 0.2517], ["H", 0.3333, 0.0, 0.2517], ["H", 0.1667, 0.1667, 0.2517], ["H", 0.3333, 0.5, 0.2517], ["H", 0.5, 0.8333, 0.2517], ["H", 0.5, 0.3333, 0.2517], ["H", 0.6667, 0.6667, 0.2517], ["H", 0.8333, 0.0, 0.2517], ["H", 0.6667, 0.1667, 0.2517], ["H", 0.8333, 0.5, 0.2517], ["H", 0.0, 0.8333, 0.2517], ["H", 0.0, 0.3333, 0.2517], ["O", 0.3425, 0.458, 0.8693], ["O", 0.5171, 0.5255, 0.966], ["O", 0.25, 0.4729, 0.6579], ["Ta", 0.6504, 0.9844, 0.6477], ["O", 0.9737, 0.651, 0.8085], ["O", 0.6369, 0.6297, 0.8628], ["O", 0.4782, 0.7838, 0.8706], ["O", 0.1401, 0.656, 0.6709], ["O", 0.1699, 0.0337, 0.9063], ["O", 0.8254, 0.0015, 0.6682], ["O", 0.7833, 0.7682, 0.8208], ["O", 0.5213, 0.9994, 0.6208], ["O", 0.0125, 0.8375, 0.8554], ["O", 0.3364, 0.1908, 0.6224], ["O", 0.7263, 0.2441, 0.8191], ["O", 0.1693, 0.332, 0.7196], ["O", 0.3549, 0.3199, 0.914], ["O", 0.8147, 0.663, 0.9653], ["Nb", 0.4738, 0.9558, 0.8886], ["O", 0.1583, 0.4982, 0.9161], ["O", 0.8416, 0.5027, 0.6663], ["O", 0.759, 0.9662, 0.8617], ["O", 0.1585, 0.5304, 0.8638], ["O", 0.4866, 0.6103, 0.9133], ["Ta", 0.8406, 0.0033, 0.9359], ["O", 0.7923, 0.5146, 0.7646], ["O", 0.6832, 0.3326, 0.6205], ["O", 0.1585, 0.164, 0.6686], ["O", 0.0083, 0.1463, 0.9188], ["O", 0.2986, 0.9186, 0.8755], ["O", 0.1861, 0.6078, 0.7824], ["O", 0.4811, 0.3871, 0.7427], ["Nb", 0.543, 0.2284, 0.8329], ["O", 0.9674, 0.3441, 0.6755], ["O", 0.1408, 0.8054, 0.6215], ["O", 0.3827, 0.5705, 0.7509], ["O", 0.4623, 0.7271, 0.8168], ["Nb", 0.3468, 0.5834, 0.7914], ["O", 0.0179, 0.4941, 0.7323], ["O", 0.5093, 0.119, 0.9125], ["O", 0.2446, 0.4182, 0.8138], ["O", 0.1789, 0.3134, 0.9638], ["Ta", 0.518, 0.4649, 0.8871], ["O", 0.6649, 0.513, 0.9152], ["Ta", 0.6688, 0.6535, 0.9406], ["O", 0.8257, 0.1735, 0.6216], ["O", 0.7009, 0.9672, 0.811], ["O", 0.3132, 0.6606, 0.9656], ["O", 0.3351, 0.6838, 0.6203], ["O", 0.5754, 0.0797, 0.8565], ["Nb", 0.203, 0.19, 0.9356], ["O", 0.0337, 0.6415, 0.9118], ["O", 0.6841, 0.0208, 0.9178], ["O", 0.6786, 0.1599, 0.6668], ["Nb", 0.1642, 0.6715, 0.9427], ["O", 0.421, 0.4102, 0.6828], ["O", 0.5234, 0.0257, 0.9651], ["O", 0.0738, 0.774, 0.7522], ["O", 0.816, 0.1478, 0.9643], ["Ta", 0.8541, 0.6454, 0.8368], ["O", 0.878, 0.5255, 0.8653], ["Ta", 0.1766, 0.006, 0.8672], ["O", 0.9979, 0.9962, 0.6194], ["O", 0.3072, 0.15, 0.9643], ["Nb", 0.3226, 0.3381, 0.6457], ["O", 0.3123, 0.6014, 0.7023], ["O", 0.3413, 0.1041, 0.8393], ["Nb", 0.1284, 0.3306, 0.8478], ["Nb", 0.0103, 0.6108, 0.7682], ["O", 0.6825, 0.833, 0.9649], ["Ta", 0.9848, 0.6765, 0.6474], ["O", 0.4735, 0.4828, 0.6218], ["Nb", 0.1035, 0.4556, 0.7031], ["Ta", 0.3296, 0.6106, 0.8923], ["Ta", 0.8163, 0.3303, 0.6484], ["Nb", 0.3739, 0.4468, 0.7213], ["O", 0.8467, 0.6674, 0.6204], ["O", 0.1684, 0.821, 0.9652], ["O", 0.6719, 0.3197, 0.9652], ["O", 0.6868, 0.4682, 0.82], ["O", 0.0159, 0.5203, 0.9655], ["O", 0.3407, 0.7762, 0.9147], ["O", 0.6732, 0.858, 0.6206], ["O", 0.9888, 0.8277, 0.67], ["O", 0.5257, 0.5493, 0.7901], ["Nb", 0.6463, 0.8022, 0.8391], ["Ta", 0.662, 0.1764, 0.939], ["O", 0.5458, 0.3299, 0.8666], ["O", 0.8227, 0.3283, 0.915], ["Ta", 0.972, 0.4622, 0.8912], ["O", 0.9832, 0.2119, 0.8192], ["O", 0.9837, 0.4972, 0.6217], ["Ta", 0.6024, 0.4371, 0.7796], ["O", 0.5031, 0.835, 0.6693], ["O", 0.7951, 0.8273, 0.9181], ["O", 0.9432, 0.2841, 0.867], ["Nb", 0.9931, 0.0015, 0.6586], ["O", 0.1462, 0.1725, 0.8591], ["Ta", 0.3164, 0.6678, 0.6605], ["O", 0.1688, 0.3124, 0.6192], ["O", 0.4965, 0.245, 0.7936], ["O", 0.9895, 0.0091, 0.9646], ["Nb", 0.7944, 0.1268, 0.8345]]}, "definitions": "The barrier for holes is the channel's valence edge less the insulator's, and that for electrons is the insulator's conduction edge less the channel's. By our own rule, the glass's valence edge passes over one filled level for every 20 anions, which in oxides usually puts it 0.2 to 0.7 eV under the highest, and with nitrogen can put it further. Its conduction edge passes over up to as many empty levels that are spread over fewer than ten atoms.", "run_times": ["r²SCAN and HSE06 on the channel's crystal (8 atoms): 8 s on 16 vCPUs (Intel Xeon).", "melt, quench and vibrations of the glass with PET-MAD, 6 runs (98 atoms): 1,525 to 1,622 s each on 4 vCPUs (AMD EPYC).", "r²SCAN relaxation of the glass in the DFT code, 6 runs (98 atoms): 204 to 607 s each on 16 vCPUs (AMD EPYC, Intel Xeon).", "levels of the glass in the DFT code, once with HSE06 and twice with dielectric-dependent PBE0, 6 runs (98 atoms): 235 to 574 s each on 16 vCPUs (AMD EPYC, Intel Xeon).", "melt and quench of the insulator on the channel with PET-MAD, 10 runs (271 atoms): 747 to 1,619 s each on 16 vCPUs (AMD EPYC, Intel Xeon).", "r²SCAN relaxation of the stack in the DFT code, 10 runs (367 atoms): 195 to 731 s each on 16 vCPUs (AMD EPYC, Intel Xeon)."]}